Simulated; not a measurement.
{"formula": "Sc3Ru4Sn", "space_group": "R-3m", "property": "Mössbauer parameters", "of": {"nucleus": "119Sn"}, "method": {"name": "r²SCAN", "program": "dft", "known_error": "In our tests its isomer shifts missed 27 measured ones by 0.12 mm/s on average, and its splittings were typically a quarter off, and too large for tin(II)."}, "notes": ["The parameters are for atoms at rest. Velocities are for the γ ray of 23.87 keV. The splitting has the sign of eQVzz, for the excited level's tabulated quadrupole moment Q of −132 mb (Stone, IAEA, INDC(NDS)-0833, 2021).", "The isomer shift is against CaSnO₃ or SnO₂, from the density at the nucleus by a straight line that is fitted to the measured shifts of 27 sites. How well it ranks similar crystals hasn't been tested.", "Spin–orbit coupling is left out, which can move the gradients at and beside Sn. In our tests it moved some heavy elements' by next to nothing, and Bi's in Bi₂Se₃ by over half."], "structure": {"cell": {"a": 4.519, "c": 22.086}, "sites": [["Sc", "3a", 0, 0, 0], ["Sc", "6c", 0, 0, 0.2486], ["Ru", "6c", 0, 0, 0.1255], ["Ru", "6c", 0, 0, 0.3762], ["Sn", "3b", 0, 0, 0.5]], "relaxed_in": "r²SCAN", "starting_structure": "a calculated one from the Alexandria database"}, "values": {"sites": {"Sn": {"isomer_shift_mm_per_s": 1.31, "quadrupole_splitting_mm_per_s": 0.17, "Vzz_1e21_V_per_m2": -2.01, "asymmetry": 0, "Vzz_axis": "along c (towards a neighbouring Ru)"}}}, "ground_state": {"method": "r²SCAN", "program": "dft", "energy_above_hull_meV_per_atom": 9, "magnetic_order": "none"}, "notes_on_the_results": {"notes": ["By Löwdin's projections, Sn's valence shell holds 1.26 s and 2.82 p electrons, of which the p orbital along the axis of Vzz holds 0.95 electrons, and the two across it 0.93 each on average. These counts move charge from anions to cations, so they compare only between sites with like neighbours, and to about 0.03 electron. In our tests an imbalance of under 0.2 electron followed the gradient poorly. In a few test crystals an s electron was worth about +3.6 mm/s of shift, and a p electron −0.4."]}, "run_times": {"this_property": ["r²SCAN single point with electric field gradients (8 atoms, 2,916 k-points): 12 s on 16 vCPUs (AMD EPYC).", "r²SCAN single point with electric field gradients (8 atoms, 1,372 k-points): 23 s on 4 vCPUs (AMD EPYC).", "r²SCAN single point (8 atoms, 864 k-points): 22 s on 4 vCPUs (AMD EPYC).", "Together these used 6.2 vCPU-minutes."]}}